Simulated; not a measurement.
{"formula": "CsLi2BS3", "space_group": "Pnma", "property": "elastic stiffness", "method": {"name": "r²SCAN, from the stresses under strains of about 1% with the atoms relaxed, at 0 K", "program": "dft", "known_error": "In our tests of r²SCAN on semiconductors and insulators without moments, the bulk modulus was typically 6% from the measured one (167 crystals), and the shear modulus 4%, mostly too high (57)."}, "notes": ["The constants are the independent ones, in Voigt's notation, with x along a and y in the plane of a and b.", "The first three moduli are a polycrystal's, as Hill's means of Reuss's and Voigt's bounds, and they give the sound speeds and the Debye temperature. The hydrostatic bulk modulus is a single crystal's, in the limit of zero pressure. The minimum conductivity is Cahill's estimate of what vibrations alone would carry in the same solid fully disordered, at high temperature, and isn't the crystal's.", "An elastically stable crystal can still have unstable vibrations.", "The remaining notes are on the crystal's structure and ground state.", "The gap in r²SCAN is typically 20 to 30% too narrow, by our tests."], "structure": {"cell": {"a": 10.023, "b": 8.005, "c": 8.074}, "sites": [["Cs", "4c", 0.0053, 0.25, 0.0578], ["Li", "8d", 0.1319, 0.038, 0.5356], ["B", "4c", 0.3316, 0.25, 0.846], ["S", "4c", 0.4596, 0.25, 0.0106], ["S", "8d", 0.23, 0.549, 0.2749]], "relaxed_in": "r²SCAN", "starting_structure": "a measured one from the Crystallography Open Database"}, "values": {"bulk_modulus_GPa": 23.9, "shear_modulus_GPa": 12.3, "young_modulus_GPa": 31.5, "poisson_ratio": 0.28, "elastically_stable": true, "elastic_constants_GPa": {"C11": 32.0, "C12": 14.3, "C13": 23.1, "C22": 38.4, "C23": 13.7, "C33": 45.9, "C44": 11.5, "C55": 17.7, "C66": 13.6}, "density_g_per_cm3": 2.6, "hydrostatic_bulk_modulus_GPa": 23.5, "bulk_modulus_bounds_GPa": [23.5, 24.3], "shear_modulus_bounds_GPa": [11.7, 12.9], "universal_anisotropy_index": 0.55, "bulk_over_shear_modulus": 1.94, "young_moduli_along_x_y_z_GPa": [18.8, 31.6, 28.9], "linear_compressibilities_along_x_y_z_per_TPa": [18.4, 16.5, 7.61], "longitudinal_sound_speed_km_per_s": 3.94, "transverse_sound_speed_km_per_s": 2.17, "mean_sound_speed_km_per_s": 2.42, "debye_temperature_K": 253, "minimum_lattice_thermal_conductivity_W_per_m_K": 0.57}, "ground_state": {"method": "r²SCAN", "program": "dft", "energy_above_hull_meV_per_atom": 0, "magnetic_order": "none"}, "run_times": {"this_property": ["r²SCAN relaxation in a fixed cell for the elastic constants, 7 runs (28 atoms, 36 k-points): from 20 s (4 steps) to 24 s (5 steps) on 16 vCPUs (AMD EPYC), summing to 2.6 min."]}}